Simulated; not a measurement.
{"formula": "NiZrSnSe3", "space_group": "Cmcm", "property": "plasma frequency and Fermi velocity", "method": {"name": "r²SCAN+rVV10", "program": "The DFT code and BoltzTraP2 26.3.1", "known_error": "In our tests on 28 metals, its plasma frequencies missed the measured ones by 13% in the median and were mostly too high, most of all in the magnets Fe and FeSn, at 1.7 and 2.6 times the measured."}, "caution": "Some of these results are doubtful; see the notes after them.", "structure": {"cell": {"a": 3.736, "b": 13.976, "c": 10.132}, "sites": [["Ni", "4c", 0, 0.4416, 0.25], ["Zr", "4a", 0, 0, 0], ["Sn", "4c", 0, 0.7992, 0.25], ["Se", "4c", 0, 0.0584, 0.25], ["Se", "8f", 0, 0.3624, 0.039]], "relaxed_in": "r²SCAN+rVV10", "starting_structure": "a calculated one from the Alexandria database"}, "values": {"plasma_frequency_eV": null, "rms_fermi_velocity_1e5_m_per_s": null, "resistivity_times_mean_free_path_1e-16_ohm_m2": null}, "ground_state": {"method": "r²SCAN+rVV10", "program": "dft", "energy_above_hull_meV_per_atom": 89, "magnetic_order": "none"}, "notes_on_the_results": {"notes": ["The sums over the Fermi surface are at 300 K, without spin–orbit coupling. The plasma frequency is Drude's, unscreened. All electrons are taken to have one mean free path λ, which isn't calculated. Correlations that make electrons heavier are left out. The figures below failed a check, so they are only a guide, and aren't given as values.", "The plasma frequency is 1.38 eV along a, 0.78 along c and 0.22 along b, with a root mean square of 0.92. The root-mean-square velocity is 2.49 × 10⁵ m/s. On their own k-mesh, these sums have 0.12 states per eV and atom at the Fermi level.", "The resistivity times λ is 74.2 × 10⁻¹⁶ Ω m² along a, 191 along c and 1900 along b, with a harmonic mean of 156. A product of over 999 isn't given as a value, since it is only rough, and the k-mesh's noise can make it far too low.", "These figures fail our check of the slopes at some points, where the interpolated ones are about 6% too shallow.", "The remaining notes are on the crystal's structure and ground state.", "The ground state's bands, in r²SCAN+rVV10, touch or overlap only slightly, and that functional can close a real gap."]}, "run_times": {"this_property": ["r²SCAN+rVV10 single point with band energies, 27 runs (12 atoms, 180 k-points): from 15 s (bands at 320 k-points) to 2.9 min (bands at 1,344 k-points) on 16 vCPUs, summing to 23 min.", "BoltzTraP2, band interpolation and Boltzmann transport, 5 runs (12 atoms, 4 bands): from 2 s (68 irreducible k-points) to 43 s (2,541 irreducible k-points) on 4 vCPUs (AMD EPYC), summing to 56 s.", "BoltzTraP2, band interpolation and Boltzmann transport, 2 runs (12 atoms, 4 bands): 3.1 min (6,720 irreducible k-points) and 13 min (14,110 irreducible k-points) on 32 vCPUs (AMD EPYC).", "Together these used 15 vCPU-hours."]}}